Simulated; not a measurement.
{"formula": "CaMgAu", "space_group": "P-62m", "property": "orbital make-up of the electronic states", "method": {"name": "r²SCAN, with Löwdin's projections of the states", "program": "our DFT code", "known_error": "In our tests on 61 crystals, our DFT code and VASP agreed within 0.05 eV on a centre and 1 point on a share nine times in ten, but another choice of orbitals often changes a share by 10 to 60% of itself, and typically moves a centre by 0.1 eV, or by 0.3 for an early metal's d and 0.7 for a metal's p."}, "notes": ["Our DFT code projects the states on free atoms' orbitals, made orthogonal by Löwdin's method, and our own script averages over energy, so counts and shares are approximate.", "A shell's centre is the mean energy of the middle 80% of its filled states, over all its element's atoms, and its marks are the means around their 10% and 90% points. Its count includes its share of the bonds, so a formally empty shell has one too.", "Energies are from the Fermi level, and states are counted down to −12 eV. A shell may have gaps between its marks, so its centre is a mean and needn't be a level. Weight in a distant band can pull a mark far out, and the centre too.", "Densities of states are of both spins, and are converged to about 5%, except beside narrow peaks and in dips. Those at the Fermi level are averaged over about 0.1 eV, so beside a steep edge they take in its tail.", "The empty d shell of Ca is projected on for the shares, and not for the counts.", "The d shell of Ca is wide enough to take in part of the neighbours' states, so its weight at the Fermi level can be too high.", "These states are calculated without spin–orbit coupling, which would split Au 5d."], "caution": "Some of these results are doubtful; see the notes after them.", "structure": {"cell": {"a": 7.538, "c": 4.304}, "sites": [["Ca", "3f", 0.4103, 0, 0], ["Mg", "3g", 0.7553, 0, 0.5], ["Au", "1a", 0, 0, 0], ["Au", "2d", "1/3", "2/3", 0.5]], "relaxed_in": "r²SCAN", "starting_structure": "a calculated one from the Alexandria database"}, "values": {"filled_shells": {"Au 5d": {"electrons_per_atom": 9.8, "centre_eV": -4.99, "lower_mark_eV": -5.4, "upper_mark_eV": -4.7}}, "states_at_the_fermi_level_per_eV_per_atom": 0.51, "mean_states_per_eV_per_atom_in_ranges_from_the_fermi_level": {"−1.5 to 0 eV": 0.36, "−0.3 to 0 eV": 0.43, "0 to 0.3 eV": 0.6, "0 to 1.5 eV": 0.58}, "shares_at_the_fermi_level_percent": {"Ca 3d": 34, "Au 5d": 3, "the rest": 63}, "states_at_the_fermi_level_per_eV_per_atom_of_its_element": {"Ca 3d": 0.53, "Au 5d": 0.041}}, "ground_state": {"method": "r²SCAN", "program": "our DFT code", "energy_above_hull_meV_per_atom": 11, "magnetic_order": "none"}, "notes_on_the_results": {"notes": ["Within 1.5 eV of the Fermi level the density of states, per eV and atom and averaged over about 0.1 eV, is highest (0.74) at +0.40 eV. It stays above half of that from −0.53 to +1.33 eV. Within 1.5 eV of the Fermi level it is lowest (0.22) at −1.10 eV.", "The rest of the states lies in shells that aren't named, such as most elements' outer s, or in no orbital, as between the atoms. At the Fermi level it is so large that the named shells are a poor description. Most metals' empty p shells aren't projected on, so their neighbours' counts and shares take in part of that weight.", "The remaining notes are on the crystal's structure and ground state.", "The crystal lies 11 meV per atom above another structure of this formula, one from OQMD in space group Pnma."]}, "run_times": {"this_property": ["Our DFT code, r²SCAN single point with density of states, 2 runs (9 atoms, 288 k-points, 1,500-point k-mesh for the density of states): 15 to 24 s each on 16 vCPUs (AMD EPYC).", "Of these, the runs added for the analysis of the shells (methods run: r²SCAN) used 6.4 vCPU-minutes.", "Of these, the runs added for the analysis of the Fermi level (methods run: r²SCAN) used 4.0 vCPU-minutes.", "A calculation may also rest on runs that weren't added for it."]}}